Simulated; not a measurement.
{"formula": "Ca3ZnGe5O14", "space_group": "P321", "property": "orbital make-up of the electronic states", "method": {"name": "r²SCAN, with Löwdin's projections of the states", "program": "our DFT code", "known_error": "In our tests on 61 crystals, our DFT code and VASP agreed within 0.05 eV on a centre and 1 point on a share nine times in ten, but another choice of orbitals often changes a share by 10 to 60% of itself, and typically moves a centre by 0.1 eV, or by 0.3 for an early metal's d and 0.7 for a metal's p."}, "notes": ["Our DFT code projects the states on free atoms' orbitals, made orthogonal by Löwdin's method, and our own script averages over energy, so counts and shares are approximate.", "A shell's centre is the mean energy of the middle 80% of its filled states, over all its element's atoms, and its marks are the means around their 10% and 90% points. Its count includes its share of the bonds, so a formally empty shell has one too.", "What a shell has below the lowest energy that is counted, as in the 2s bands of N, O and F, is left out, so its count can be short.", "In our tests against measurement (in arXiv:1505.05245 and arXiv:2007.11150), r²SCAN put the d states of Zn and Cd 1.6 to 3.2 eV too high.", "Energies are from the valence-band top, and states are counted down to −12 eV, or −17 for Zn 3d and Ge 4s. A shell may have gaps between its marks, so its centre is a mean and needn't be a level. Weight in a distant band can pull a mark far out, and the centre too.", "The shares of the highest filled and the lowest empty state are means over any states that are degenerate with them. Those within 0.3 eV can differ, since a flatter band nearby can outweigh that state.", "The empty d shell of Ca is projected on for the shares, and not for the counts.", "The d shell of Ca is wide enough to take in part of the neighbours' states, so its weight in the filled states can be too high.", "The remaining notes are on the crystal's structure and ground state.", "The gap in r²SCAN is typically 20 to 30% too narrow, by our tests."], "caution": "Some of these results are doubtful; see the notes after them.", "structure": {"cell": {"a": 8.013, "c": 5.071}, "sites": [["Ca", "3e", 0.4138, 0, 0], ["Zn", "1a", 0, 0, 0], ["Ge", "2d", "1/3", "2/3", 0.5229], ["Ge", "3f", 0.7598, 0, 0.5], ["O", "2d", "1/3", "2/3", 0.1864], ["O", "6g", 0.0845, 0.2318, 0.258], ["O", "6g", 0.1434, 0.6797, 0.6848]], "relaxed_in": "r²SCAN", "starting_structure": "a calculated one from the Alexandria database"}, "values": {"filled_shells": {"Zn 3d": {"electrons_per_atom": 9.9, "centre_eV": -3.67, "lower_mark_eV": -4.8, "upper_mark_eV": -1.4}, "Ge 4s": {"electrons_per_atom": 0.5, "centre_eV": -7.66, "lower_mark_eV": -9.0, "upper_mark_eV": -5.3}, "Ge 4p": {"electrons_per_atom": 1.0, "centre_eV": -4.71, "lower_mark_eV": -6.4, "upper_mark_eV": -2.6}, "O 2p": {"electrons_per_atom": 5.1, "centre_eV": -2.97, "lower_mark_eV": -6.1, "upper_mark_eV": -0.8}}, "shares_within_0.3_eV_of_the_valence_band_top_percent": {"O 2p": 76, "Zn 3d": 19, "Ca 3d": 1, "Ge 4p": 1, "the rest": 2}, "shares_within_0.3_eV_of_the_conduction_band_bottom_percent": {"Ge 4s": 24, "O 2p": 15, "Ge 4p": 1, "the rest": 60}, "shares_of_the_highest_filled_state_percent": {"O 2p": 77, "Zn 3d": 19, "Ca 3d": 1, "Ge 4p": 1, "the rest": 2}, "shares_of_the_lowest_empty_state_percent": {"Ge 4s": 23, "O 2p": 12, "the rest": 64}}, "ground_state": {"method": "r²SCAN", "program": "our DFT code", "energy_above_hull_meV_per_atom": 25, "magnetic_order": "none"}, "notes_on_the_results": {"notes": ["The rest of the states lies in shells that aren't named, such as most elements' outer s, or in no orbital, as between the atoms. At the conduction-band bottom it is so large that the named shells are a poor description. Most metals' empty p shells aren't projected on, so their neighbours' counts and shares take in part of that weight."]}, "run_times": {"this_property": ["Our DFT code, r²SCAN single point with density of states, 2 runs (23 atoms, 80 k-points, 704-point k-mesh for the density of states): 45 s each on 16 vCPUs (AMD EPYC).", "Of these, the runs added for the analysis of the shells (methods run: r²SCAN) used 12 vCPU-minutes.", "Of these, the runs added for the analysis of the band edges (methods run: r²SCAN) used 12 vCPU-minutes.", "A calculation may also rest on runs that weren't added for it."]}}